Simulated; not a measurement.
{"formula": "NbSn", "space_group": "P2_13", "property": "orbital make-up of the electronic states", "method": {"name": "r²SCAN, with Löwdin's projections of the states", "program": "our DFT code", "known_error": "In our tests on 61 crystals, our DFT code and VASP agreed within 0.05 eV on a centre and 1 point on a share nine times in ten, but another choice of orbitals often changes a share by 10 to 60% of itself, and typically moves a centre by 0.1 eV, or by 0.3 for an early metal's d and 0.7 for a metal's p."}, "notes": ["Our DFT code projects the states on free atoms' orbitals, made orthogonal by Löwdin's method, and our own script averages over energy, so counts and shares are approximate.", "A shell's centre is the mean energy of the middle 80% of its filled states, over all its element's atoms, and its marks are the means around their 10% and 90% points. Its count includes its share of the bonds, so a formally empty shell has one too.", "Energies are from the Fermi level, and states are counted down to −17 eV. A shell may have gaps between its marks, so its centre is a mean and needn't be a level. Weight in a distant band can pull a mark far out, and the centre too.", "Densities of states are of both spins, and are converged to about 5%, except beside narrow peaks and in dips. Those at the Fermi level are averaged over about 0.1 eV, so beside a steep edge they take in its tail.", "The rest of the states lies in shells that aren't named, such as most elements' outer s, or in no orbital, as between the atoms. Most metals' empty p shells aren't projected on, so their neighbours' counts and shares take in part of that weight.", "These states are calculated without spin–orbit coupling, which would split Sn 5p."], "structure": {"cell": {"a": 5.446}, "sites": [["Nb", "4a", 0.1106, 0.1106, 0.1106], ["Sn", "4a", 0.4036, 0.4036, 0.4036]], "relaxed_in": "r²SCAN", "starting_structure": "a calculated one from the Alexandria database"}, "values": {"filled_shells": {"Nb 4d": {"electrons_per_atom": 4.4, "centre_eV": -1.85, "lower_mark_eV": -5.3, "upper_mark_eV": -0.5}, "Sn 5s": {"electrons_per_atom": 1.3, "centre_eV": -7.65, "lower_mark_eV": -9.6, "upper_mark_eV": -3.6}, "Sn 5p": {"electrons_per_atom": 2.7, "centre_eV": -2.91, "lower_mark_eV": -6.4, "upper_mark_eV": -0.8}}, "states_at_the_fermi_level_per_eV_per_atom": 0.41, "mean_states_per_eV_per_atom_in_ranges_from_the_fermi_level": {"−1.5 to 0 eV": 0.99, "−0.3 to 0 eV": 0.57, "0 to 0.3 eV": 0.4, "0 to 1.5 eV": 0.68}, "shares_at_the_fermi_level_percent": {"Nb 4d": 81, "Sn 5p": 15, "Sn 5s": 1, "the rest": 2}, "states_at_the_fermi_level_per_eV_per_atom_of_its_element": {"Nb 4d": 0.66, "Sn 5s": 0.011, "Sn 5p": 0.12}}, "ground_state": {"method": "r²SCAN", "program": "our DFT code", "energy_above_hull_meV_per_atom": 57, "magnetic_order": "none"}, "notes_on_the_results": {"notes": ["Within 1.5 eV of the Fermi level the density of states, per eV and atom and averaged over about 0.1 eV, is highest (1.80) at −1.30 eV. It stays above half of that from −1.48 to −0.78 eV. Within 1.5 eV of the Fermi level it is lowest (0.37) at +0.10 eV."]}, "run_times": {"this_property": ["Our DFT code, r²SCAN single point with density of states (8 atoms, 7×7×7 k-mesh, 12×12×12 k-mesh for the density of states): 54 s on 4 vCPUs (AMD EPYC)."]}}